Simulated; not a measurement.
{"formula": "Ba2Lu2O5", "space_group": "Ima2", "property": "lattice thermal conductivity", "of": {"temperature_K": 300}, "method": {"name": "the phonons' Boltzmann equation with three-phonon, four-phonon and isotope scattering, and wave-like tunnelling between branches, on forces from r²SCAN", "program": "The DFT code, phono3py 4.13 and FourPhonon 1.3, with our own scripts for the force constants", "known_error": "In our test of r²SCAN near 300 K on 44 crystals that are bonded in three dimensions, it lay typically 13% above single crystals' measured values and 50% above polycrystals', and one in ten was off by a factor of 2."}, "notes": ["The crystal is taken as perfectly ordered, and any mixing of its elements on one kind of site, as in a solid solution, would usually lower the conductivity, and greatly if their masses differ widely.", "The conductivity is a mean over directions, for the perfect lattice as it is at 0 K, whether or not that survives to this temperature.", "The force constants were fitted to the forces in 78 randomly displaced supercells, with Born charges found by perturbation theory with r²SCAN.", "The strongest bonds set the cubic forces' share, which says little of a loosely held atom.", "The carriers' medians are weighted by the heat that each mode carries, and that of the free path needn't be the product of the other two. These medians follow whichever modes still carry the heat, so more scattering can raise them.", "Branches are counted from the lowest at each wavevector.", "The phonons' mesh has 378 wavevectors, and a listed mode's share of the heat is that of all its equivalent wavevectors together. The modes nearest Γ also stand for the longer waves that the mesh misses, so their shares, and those of the lowest frequencies, depend on the mesh.", "Tunnelling between branches is in the conductivity, and is left out of the shares of the heat and of the medians.", "The grains' walls are taken to scatter every phonon. The values by axis within one grain have the bulk crystal's tunnelling.", "An element's sites are numbered in the order in which the structure lists them.", "Wavevectors q are in the reciprocal axes of the conventional cell. After ≡ comes the shortest equivalent one.", "The remaining notes are on the crystal's structure and ground state.", "The gap in r²SCAN is typically 20 to 30% too narrow, by our tests."], "caution": "The crystal's structure or ground state is in some doubt; see the notes after the results.", "structure": {"cell": {"a": 16.55, "b": 6.312, "c": 6.132}, "sites": [["Ba", "8c", 0.1071, 0.0222, 0], ["Lu", "4a", 0, 0, 0.4933], ["Lu", "4b", 0.25, 0.5691, 0.0316], ["O", "4b", 0.25, 0.6412, 0.3651], ["O", "8c", 0.0113, 0.7456, 0.2461], ["O", "8c", 0.1373, 0.0642, 0.4721]], "relaxed_in": "r²SCAN", "starting_structure": "a calculated one from the Open Quantum Materials Database"}, "values": {"conductivity_W_per_m_K": 2.5, "conductivity_by_axis_W_per_m_K": {"a": 2.4, "b": 2.5, "c": 2.6}, "isotopically_pure_conductivity_W_per_m_K": 2.5, "conductivity_in_100_nm_grains_W_per_m_K": 1.8, "conductivity_by_axis_within_one_100_nm_grain_W_per_m_K": {"a": 1.6, "b": 1.8, "c": 1.8}, "frequency_below_which_heat_is_carried_in_100_nm_grains_cm-1": {"50%": 46, "90%": 237}, "percent_of_heat_by_the_lowest_three_branches_in_100_nm_grains": 65, "lattice_thermal_diffusivity_mm2_per_s": 1.3, "isochoric_heat_capacity_MJ_per_m3_K": 2.01, "heat_carriers": {"median_free_path_nm": 46, "median_speed_km_per_s": 2.3, "median_lifetime_ps": 15, "percent_of_heat_capacity_that_carries_half_the_heat": 0.43}, "frequency_below_which_heat_is_carried_cm-1": {"50%": 37, "90%": 142}, "percent_of_heat_by_frequency_cm-1": {"0 to 50": 70, "50 to 100": 14, "100 to 150": 6, "150 to 200": 2, "200 to 250": 2, "250 to 300": 1, "over 300": 4}, "percent_of_heat_by_branch": {"1": 27, "2": 30, "3": 21, "4": 1, "5": 1, "6": 1, "7 to 54": 20}, "modes_that_carry_the_most_heat": [{"branch": 1, "at": "q = (0, 0, 1/9)", "equivalent_wavevectors": 2, "frequency_cm-1": 15, "speed_km_per_s": 2.4, "lifetime_ps": 170, "percent_of_heat": 4.8}, {"branch": 2, "at": "q = (1/3, 0, 0)", "equivalent_wavevectors": 2, "frequency_cm-1": 17, "speed_km_per_s": 2.5, "lifetime_ps": 110, "percent_of_heat": 3.6}, {"branch": 3, "at": "q = (1/3, 1/7, 1/9)", "equivalent_wavevectors": 8, "frequency_cm-1": 53, "speed_km_per_s": 3.9, "lifetime_ps": 11, "percent_of_heat": 2.9}, {"branch": 2, "at": "q = (1/3, 1/7, 1/9)", "equivalent_wavevectors": 8, "frequency_cm-1": 29, "speed_km_per_s": 2.4, "lifetime_ps": 29, "percent_of_heat": 2.9}, {"branch": 1, "at": "q = (1/3, 0, 0)", "equivalent_wavevectors": 2, "frequency_cm-1": 17, "speed_km_per_s": 2.5, "lifetime_ps": 83, "percent_of_heat": 2.9}, {"branch": 3, "at": "q = (1/3, 1/7, 0)", "equivalent_wavevectors": 4, "frequency_cm-1": 47, "speed_km_per_s": 4.3, "lifetime_ps": 14, "percent_of_heat": 2.7}, {"branch": 2, "at": "q = (0, 1/7, 0)", "equivalent_wavevectors": 2, "frequency_cm-1": 19, "speed_km_per_s": 2.5, "lifetime_ps": 65, "percent_of_heat": 2.7}, {"branch": 3, "at": "q = (1/3, 0, 1/9)", "equivalent_wavevectors": 4, "frequency_cm-1": 41, "speed_km_per_s": 4.3, "lifetime_ps": 15, "percent_of_heat": 2.7}], "heat_capacity_weighted_anharmonic_linewidth_percent_of_frequency": 3.4, "cubic_forces_at_classical_thermal_displacements_percent_of_harmonic": 17, "four_phonon_percent_of_heat_carrying_phonons_scattering": 10, "tunnelling_percent_of_conductivity": 14}, "ground_state": {"method": "r²SCAN", "program": "dft", "energy_above_hull_meV_per_atom": 36, "magnetic_order": "none"}, "notes_on_the_results": {"notes": ["The conductivity would be 10% higher without four-phonon scattering, and unchanged in the relaxation-time approximation.", "Our own correction for the longest sound waves, which phono3py's mesh samples poorly, gives 16% of the conductivity.", "Tunnelling isn't calculated again for the mean values without four-phonon scattering, with one isotope of each element and in grains, but is held at 0.36 W/(m K).", "By the fitted force constants, the lowest optical mode at Γ is 71 cm⁻¹, with 56% of its kinetic energy on Lu (51% on Lu2), 31% on Ba and 13% on O; and the lowest mode of the waves that double the cell, at the zone-boundary point q = (0, 0, 1) ≡ (1, 0, 0), is 40 cm⁻¹, moving the atoms mostly along c, with 59% of its kinetic energy on Ba and 34% on Lu (34% on Lu1).", "A separate calculation of its harmonic spectrum, by frozen waves, found no imaginary mode at its own wavevectors.", "The remaining notes are on the crystal's structure and ground state.", "Another structure of this formula, one built by analogy in space group Pbam, lies 6 meV per atom below the crystal."]}, "run_times": {"this_property": ["Drawing of randomly displaced supercells: 1 s on 4 vCPUs (Intel Xeon).", "r²SCAN single point, 52 runs: from 11 s (90 atoms, 2 k-points) to 31 s (90 atoms, 6 k-points) on 16 vCPUs (AMD EPYC), summing to 16 min.", "r²SCAN single point, 30 runs: from 27 s to 38 s (both of those: 72 atoms, 2 k-points) on 4 vCPUs (AMD EPYC), summing to 17 min.", "r²SCAN DFPT permittivity and Born charges with their ground state (18 atoms, 72 k-points, further k-points of its own for the field's response): 37 s on 16 vCPUs (AMD EPYC).", "phono3py and FourPhonon, phonon Boltzmann transport with three-phonon scattering and randomly sampled four-phonon processes, after a fit of force constants to given forces (18 atoms, 378 three-phonon q-points): 3.5 min on 16 vCPUs (Intel Xeon).", "Together these used 6.4 vCPU-hours."]}}